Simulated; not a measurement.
{"formula": "Rb3Pu3SnTe8", "space_group": "R-3m", "property": "electric field gradients and quadrupole couplings", "method": {"name": "r²SCAN+rVV10", "program": "dft", "known_error": "In our tests on 74 crystals, none a known magnet or with a U, 83 quadrupole couplings lay typically 10% from the measured ones, but small ones can be far off, and in four salts with nearly degenerate d orbitals Fe's Mössbauer splittings were mostly 1.6 to 3 times too large."}, "notes": ["The gradients are for atoms at rest. Vzz is the tensor's principal value of largest size. A coupling is the size of eQVzz/h, for the isotope's tabulated quadrupole moment Q (Stone, IAEA, INDC(NDS)-0833, 2021). A site's number counts its element's sites in the structure's order.", "Spin–orbit coupling is left out, which can move the gradients at and beside Pu, Sn and Te. In our tests it moved some heavy elements' by next to nothing, and Bi's in Bi₂Se₃ by over half.", "The gradients are those of the magnetic state, whose order, uneven filling of the orbitals or slight distortion can give a site a gradient or an asymmetry that the structure's symmetry forbids. Where it makes a site's atoms differ, the largest is given. An NQR line leaves out the hyperfine field of that order, which would split it.", "The remaining notes are on the crystal's structure and ground state.", "A partly filled 5f shell has several states in r²SCAN, and a calculation can end in one that is up to 0.1 eV per atom above the lowest, with another gap and another ranking of the magnetic orders. In our tests, r²SCAN's volumes for metals with moments on plutonium ran from 6% too small to 10% too large.", "The ground state's moments on plutonium are the spins alone, without the orbital moments that spin–orbit coupling brings. The real moments on plutonium, and their order, may be quite different, and in many such metals they vanish.", "DFT can miss strong correlation in the 5f bands of plutonium, so the real states at the Fermi level may be quite different.", "r²SCAN+rVV10 can give a metal moments that are too large, or that the real one lacks, and can choose the wrong order."], "caution": "Some of these results are doubtful; see the notes after them.", "values": {"sites": {"Rb": {"Vzz_1e21_V_per_m2": -3.35, "asymmetry": 0.24, "Vzz_axis": "along c", "isotope": "87Rb", "quadrupole_coupling_size_MHz": 10.8, "highest_NQR_line_MHz": 5.46}, "Pu": {"Vzz_1e21_V_per_m2": null}, "Sn": {"Vzz_1e21_V_per_m2": -2.46, "asymmetry": 0.0}, "Te1": {"Vzz_1e21_V_per_m2": -0.6, "asymmetry": 0.0}, "Te2": {"Vzz_1e21_V_per_m2": 27.0, "asymmetry": 0.01}}}, "structure": {"cell": {"a": 9.014, "c": 25.573}, "sites": [["Rb", "9d", 0.5, 0, 0.5], ["Pu", "9e", 0.5, 0, 0], ["Sn", "3a", 0, 0, 0], ["Te", "6c", 0, 0, 0.2651], ["Te", "18h", 0.1705, 0.8295, 0.6013]], "relaxed_in": "r²SCAN+rVV10", "starting_structure": "a calculated one from the Alexandria database"}, "ground_state": {"method": "r²SCAN+rVV10", "program": "dft", "energy_above_hull_meV_per_atom": 55, "magnetic_order": "ferromagnetic", "kind_of_order_is_decided_in_this_method": false}, "notes_on_the_results": {"notes": ["In 10²¹ V/m², Vzz comes out as −10.1 (asymmetry 0.06) at Pu. That isn't given as a value, since the f shell may be partly filled, and this calculation can't be relied on for which of its orbitals are filled.", "At Sn, Te1 and Te2, a coarser mesh of k-points may change the gradient by up to a quarter, or by 0.04 × 10²¹ V/m² where it is small.", "The remaining notes are on the crystal's structure and ground state.", "The magnetic order is undecided, since the lowest states are too close to rank with confidence.", "Spin–orbit coupling takes the ground state's density of states at the Fermi level from 0.63 to 0.88 per eV per atom. So large a change may come from a sharp peak, and is then unreliable."]}, "run_times": {"this_property": ["r²SCAN+rVV10 single point with electric field gradients, 2 runs (15 atoms, spin-polarised): 48 s (196 k-points) and 2.1 min (7×7×7 k-mesh) on 16 vCPUs."]}}